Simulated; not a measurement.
{"fragment": "Al(C2H5)Cl", "formula": "AlC2H5Cl", "face": "NiAl(110)", "about": "Part of a network of reactions for the thermal atomic layer deposition of NiAl on itself. The slab was cut from the crystal at rev-vdW-DF2's lattice (a = 2.881 Å), and is 6.2 Å thick, with its lowest 50% of atoms held and Al and Ni outermost. In rev-vdW-DF2 it had the lowest surface energy of 8 endings of 5 low-index faces that aren't polar, each in its smallest cell, at chemical potentials midway between those of the film's equilibria with its two neighbouring solids. In rev-vdW-DF2's tests of this slab with Cl, CO and an adatom, a finer k-mesh than the energies' moved an energy of adsorption by up to 0.02 eV (1.2%), a wider cell (where the site was the same) by 0.01 eV (1.1%), and more held layers by 0.04 eV (2.9%), where the percentages are of those energies' mean size.", "method": "Plane-wave PAW DFT. rev-vdW-DF2 made the structures and vibrations, from starts that learned potentials proposed, and r²SCAN+rVV10, optB88-vdW and RPBE are single points on those structures. optB88-vdW is close kin to rev-vdW-DF2, so their agreement shows little, and RPBE has no dispersion, so it binds large fragments too weakly. A star marks what is adsorbed. Each fragment is alone in its cell on a clean face, where a film that grows is crowded and rough. Energies are electronic, with no zero-point energy unless they say so. The slab is Al32Ni32, with its lowest 32 atoms held, in a cell of 0.94 nm² by 25 Å, with a dipole correction. Its k-mesh is 2×2 shifted for structures and 3×3 for energies, which are extrapolated from a Gaussian smearing of 0.2 eV. Each energy had a search for lower electronic states. rev-vdW-DF2's also tested for a magnet, and the other methods have spin only where it found one. Free molecules and solids were relaxed in rev-vdW-DF2 too, in cells and meshes of their own, and each method has one cutoff for them and the slab. Atoms count as bonded within 1.22 times the sum of their covalent radii plus 0.1 Å, and hollows of different stacking aren't told apart. Wavenumbers are with the slab held still, so by the reduced mass the stretch of a bond to one of its atoms is too low, by up to about half where that atom is much the lighter.", "search": "The learned potential PET-MAD relaxed 112 starts, which were made by docking it at random sites. It then tried 64 changes to the lowest. Another learned potential relaxed 144 more starts. DFT relaxed 5 of the proposed structures.", "known_errors": ["Against 9 binding energies of H, O and small molecules on Ru, Rh and Ir, derived from measurements, the mean absolute error was 0.33 eV (29% of the mean size) in rev-vdW-DF2, 0.49 (43%) in r²SCAN+rVV10, 0.33 (29%) in optB88-vdW and 0.29 (25%) in RPBE. In rev-vdW-DF2, all of them were too strong. RPBE's error is mostly that of NH₃ and two alkanes, which it binds too weakly or not at all. In rev-vdW-DF2, 7 differences between them of over 0.2 eV (0.61 on average) were 25% off, and 100% had the right sign. So rev-vdW-DF2 missed our pass mark (0.2 eV and 25%, with differences under 50% off and 85% right in sign). Trends between faces are barely tested. No measured case had a halogen, a precursor or a large ligand, or was on Mo or a compound.", "In all 26 whole reactions that were checked against tabulated enthalpies (of metal halides, carbonyls and RuO₄), all four methods put the way from the gaseous precursor to the film too far uphill, by a mean 1.6 to 1.9 eV a molecule (47% to 57% of the mean size). Their spread doesn't show this error, and how it's shared among the steps is unknown.", "A random 75 early fragments were searched again, about three times as hard and from another seed. In rev-vdW-DF2 that found a state over 0.1 eV lower (3% of a mean formation energy) in 6 of them, by at most 0.8 eV. The larger ones among them had had about 50 to 65 starts on PET-MAD, where later ones have 112."], "first_starts_that_became_something_else_on_PET-MAD": {"AlCl* + C2H5*": 1}, "formation_energy_eV": {"reaction": "Al(solid) + 2 CH4(g) + HCl(g) → Al(C2H5)Cl* + 2 H2(g)", "rev-vdW-DF2": -1.05, "r²SCAN+rVV10": -1.08, "optB88-vdW": -1.24, "RPBE": -0.13, "range": "1.11 eV, 127% of their mean size (0.19 eV without RPBE)", "signs": "agree"}, "in_rev-vdW-DF2": {"bonded": "Al to 2 Al and 2 Ni; Cl to 1 Al", "bonds_to_the_slab_Å": {"Al1–Ni(s)": [2.47, 2.47], "Al1–Al(s)": [2.84, 2.88], "Cl9–Al(s)": [2.51]}, "own_bonds_Å": {"Al1–C2": 1.97, "C2–H3": 1.11, "C2–H4": 1.11, "C2–C5": 1.53, "C5–H6": 1.1, "C5–H7": 1.1, "C5–H8": 1.1, "Al1–Cl9": 2.28}, "bader_charge_e": 0.3, "bader_charges_e": {"Al1": 1.84, "C2": -0.66, "H3": -0.0, "H4": -0.0, "C5": 0.03, "H6": -0.01, "H7": -0.02, "H8": -0.02, "Cl9": -0.85}, "work_function_eV": {"clean": 4.89, "with_it": 4.76}, "d_band_centre_of_the_bonded_atoms_when_clean_eV": -1.53, "largest_move_of_a_slab_atom_Å": 0.13, "wavenumbers_cm-1": "30 64 65 77 100 113 139 211 221 253 362 570 586 895 930 995 1157 1209 1364 1386 1435 1450 2904 2912 2942 2971 2973", "poses_and_their_eV_above_it_on_the_structures_mesh": [["Al to 2 Al and 2 Ni; Cl to 1 Al", 0.0], ["Al to 2 Al and 2 Ni; Cl to 1 Al", 0.02]], "structure_Å": "Al1 0.00 0.00 1.92; C2 0.86 -0.60 3.59; H3 1.08 0.32 4.16; H4 0.06 -1.12 4.16; C5 2.11 -1.48 3.50; H6 2.49 -1.75 4.49; H7 2.93 -0.98 2.96; H8 1.91 -2.43 2.96; Cl9 -1.78 1.26 2.60; Al(s) -1.78 1.26 0.09; Al(s) 1.70 -1.20 -0.08; Ni(s) 0.77 1.13 -0.13; Ni(s) -0.81 -1.10 -0.13"}, "run_times": ["a search for a fragment's poses with the learned potential PET-MAD (73 atoms): 310 s on 16 vCPUs (AMD EPYC).", "relaxations with a learned potential, and not DFT (73 atoms): 22 s on one shared H100.", "rev-vdW-DF2 relaxation of a slab, 6 runs (64 to 73 atoms): 23 to 495 s each on 16 vCPUs (AMD EPYC, Intel Xeon).", "rev-vdW-DF2 single point on a slab, with a search for lower electronic states, 3 runs (64 to 73 atoms): 12 to 348 s each on 16 vCPUs (AMD EPYC, Intel Xeon).", "r²SCAN+rVV10 single point on a slab, with a search for lower electronic states, 2 runs (64 to 73 atoms): 68 to 94 s each on 16 vCPUs (AMD EPYC).", "optB88-vdW single point on a slab, with a search for lower electronic states, 2 runs (64 to 73 atoms): 25 to 29 s each on 16 vCPUs (AMD EPYC).", "RPBE single point on a slab, with a search for lower electronic states, 2 runs (64 to 73 atoms): 17 to 25 s each on 16 vCPUs (AMD EPYC).", "rev-vdW-DF2 force constants of an adsorbate by finite differences in the DFT code, 2 runs (73 atoms): 537 to 613 s each on 16 vCPUs (AMD EPYC, Intel Xeon)."]}